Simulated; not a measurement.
{"formula": "La2IrPdZn", "space_group": "P4/nmm", "property": "electric field gradients and quadrupole couplings", "method": {"name": "r²SCAN", "program": "our DFT code", "known_error": "These runs use's own PAW data, which differ from the ground state's."}, "notes": ["The gradients are for atoms at rest. Vzz is the tensor's principal value of largest size. A coupling is the size of eQVzz/h, for the isotope's tabulated quadrupole moment Q (Stone, IAEA, INDC(NDS)-0833, 2021). A site's number counts its element's sites in the structure's order.", "Spin–orbit coupling is left out, which can move the gradients at and beside Ir. In our tests it moved some heavy elements' by next to nothing, and Bi's in Bi₂Se₃ by over half."], "caution": "Some of these results are doubtful; see the notes after them.", "values": {"sites": {"La1": {"Vzz_1e21_V_per_m2": 3.91, "asymmetry": 0.0, "isotope": "139La", "quadrupole_coupling_size_MHz": 19.5, "highest_NQR_line_MHz": 4.17}, "La2": {"Vzz_1e21_V_per_m2": 4.34, "asymmetry": 0.0, "isotope": "139La", "quadrupole_coupling_size_MHz": 21.6, "highest_NQR_line_MHz": 4.63}, "Ir": {"Vzz_1e21_V_per_m2": 12.9, "asymmetry": 0.0, "Vzz_axis": "along c (towards a neighbouring La)", "isotope": "191Ir", "quadrupole_coupling_size_MHz": 255, "highest_NQR_line_MHz": 127}, "Pd": {"Vzz_1e21_V_per_m2": -5.56, "asymmetry": 0.0, "isotope": "105Pd", "quadrupole_coupling_size_MHz": 88.8, "highest_NQR_line_MHz": 26.6}, "Zn": {"Vzz_1e21_V_per_m2": -1.16, "asymmetry": 0.0, "isotope": "67Zn", "quadrupole_coupling_size_MHz": 3.41, "highest_NQR_line_MHz": 1.02}}}, "structure": {"origin_choice": 2, "cell": {"a": 4.183, "c": 13.728}, "sites": [["La", "2c", 0.25, 0.25, 0.1896], ["La", "2c", 0.25, 0.25, 0.6058], ["Ir", "2c", 0.25, 0.25, 0.3864], ["Pd", "2c", 0.25, 0.25, 0.8837], ["Zn", "2a", 0.75, 0.25, 0]], "relaxed_in": "r²SCAN", "starting_structure": "a calculated one from the Alexandria database"}, "ground_state": {"method": "r²SCAN", "program": "our DFT code", "energy_above_hull_meV_per_atom": 55, "magnetic_order": "none"}, "notes_on_the_results": {"notes": ["By Löwdin's projections in our DFT code, Ir's d orbitals hold 8.21 electrons, and dxy + dx²−y² − (dxz + dyz)/2 − dz² is +0.08, with z along the axis of Vzz. These counts move charge from anions to cations, so they compare only between sites with like neighbours, and to about 0.03 electron. A positive imbalance makes Vzz more positive, but uneven p orbitals, which aren't counted, often outweigh it.", "The gradient at Pd is what is left of large parts that cancel. In our repeats of gradients over 0.3 × 10²¹ V/m² that passed our other checks, our DFT code's and VASP's sizes differed by over a quarter at 3 of 36 sites of Pd.", "The gradient at Ir is less sure than the known error says.", "At La1, La2, Pd and Zn, a coarser mesh of k-points may change the gradient by up to a quarter, or by 0.04 × 10²¹ V/m² where it is small."]}, "run_times": {"this_property": ["Our DFT code, r²SCAN single point with electric field gradients (10 atoms, 1,568 k-points): 2.5 min on 4 vCPUs (Intel Xeon).", "Our DFT code, r²SCAN single point with electric field gradients on a coarser k-mesh as a check (10 atoms, 768 k-points): 2.0 min on 4 vCPUs (Intel Xeon).", "Our DFT code, r²SCAN single point (10 atoms, 392 k-points): 58 s on 4 vCPUs (Intel Xeon).", "Together these used 22 vCPU-minutes."]}}